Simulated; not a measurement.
{"formula": "CAs2O5", "space_group": "P1", "property": "band gap under pressure", "method": {"name": "r²SCAN+rVV10, from cells of slightly less and more volume with the shape and atoms relaxed, at 0 K", "program": "dft", "known_error": "In our tests of r²SCAN on nine mostly stiff crystals without moments, the gap's dE/d ln V was on average 1.0 eV from the measured one and its dE/dP 7 meV per GPa, though a soft crystal's error per GPa can be many times that."}, "notes": ["Its molecules, chains or layers are only weakly bound to one another, so the modulus, and any slope per GPa, is rough.", "The remaining notes are on the crystal's structure and ground state.", "The gap in r²SCAN+rVV10 is typically 20 to 30% too narrow, by our tests."], "caution": "The crystal's structure or ground state is in some doubt; see the notes after the results.", "values": {"gap_slope_with_pressure_meV_per_GPa": -87.7, "gap_slope_with_log_volume_eV": 1.95, "least_direct_gap_slope_with_log_volume_eV": 1.27, "hydrostatic_bulk_modulus_GPa": 22.2}, "structure": {"cell": {"a": 4.555, "b": 4.905, "c": 5.516, "alpha": 93.15, "beta": 98.22, "gamma": 112.85}, "sites": [["C", "1a", 0, 0, 0], ["As", "1a", 0.0917, 0.5848, 0.6876], ["As", "1a", 0.4907, 0.0716, 0.3781], ["O", "1a", 0.0308, 0.7403, 0.9819], ["O", "1a", 0.2173, 0.2023, 0.1733], ["O", "1a", 0.1822, 0.9291, 0.5587], ["O", "1a", 0.6793, 0.4418, 0.5317], ["O", "1a", 0.7879, 0.0506, 0.8745]], "relaxed_in": "r²SCAN+rVV10", "starting_structure": "a calculated one from the Alexandria database"}, "ground_state": {"method": "r²SCAN+rVV10", "program": "dft", "energy_above_hull_meV_per_atom": 57, "band_gap_eV": 4.42, "magnetic_order": "none"}, "notes_on_the_results": {"notes": ["With 2% less and more volume (steps of 0.02 in ln V), and the shape and atoms relaxed, the pressure changes by +0.48 and −0.41 GPa, which is a bulk modulus of 22.2 GPa. Each 1% of volume changes a by 0.33%, b by 0.46% and c by 0.44%, and the angles too.", "The r²SCAN+rVV10 gap changes by −40 meV when squeezed and by +39 meV when stretched, so dE/d ln V is 1.95 eV and dE/dP is −87.7 meV per GPa.", "The least direct gap changes by −26 meV when squeezed and by +25 meV when stretched, so its dE/d ln V is 1.27 eV and its dE/dP is −57.3 meV per GPa.", "The remaining notes are on the crystal's structure and ground state.", "The crystal's relaxation moved far from the starting structure."]}, "run_times": {"this_property": ["r²SCAN+rVV10 relaxation in a fixed cell, 11 runs (8 atoms, 378 k-points): from 9 s (1 step) to 60 s (8 steps) on 16 vCPUs, summing to 5.1 min.", "r²SCAN+rVV10 single point with band energies, 3 runs (8 atoms, bands at 144 k-points): from 6 s (96 k-points) to 8 s (100 k-points) on 16 vCPUs (AMD EPYC), summing to 20 s.", "Together these used 87 vCPU-minutes."]}}